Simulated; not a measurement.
{"formula": "Cd2OS", "space_group": "I-42d", "property": "barrier to an atom's migration", "of": {"atom": "O", "mechanism": "interstitial", "path": "the easiest that leads in all three directions"}, "method": {"name": "r²SCAN in a supercell, on paths from nudged elastic bands in the learned potential PET-MAD", "program": "The DFT code, with UPET 0.3.1 and ASE 3.30 for the paths", "known_error": "For insulators' own interstitials we have compared only four barriers with measurements, and plain r²SCAN was 0.2 to 0.4 eV too low for F in three fluorites, and 0.06 for Ag in AgBr; the highest of those barriers is about 1.0 eV."}, "notes": ["The barrier is the least energy, above the lowest form of one isolated interstitial, at which the hops that were found join into one network in three directions. The energy to make the interstitial, its binding to other defects, and zero-point motion are left out.", "The supercell has 64 atoms and repeats every 11.0 Å, with the crystal's lattice held. The supercell is neutral, but its interstitial may pass charge to the crystal's bands, and a real one may be charged.", "The potential's own figures, the hops' lengths and the size corrections come from structures that the learned potential PET-MAD relaxed and DFT didn't. The potential was trained on r²SCAN.", "Each energy has its own size correction, for the strain between the defect and its periodic copies, which the potential finds in a cell of 320 atoms.", "For such a defect a potential can be much farther from DFT than for a simple ion in a salt.", "The search follows a limited number of forms and hops, and can miss a lower path.", "Fixed settings of the search for hops, unless a run says otherwise: BFGS relaxes the defect's forms to 0.015 eV/Å or for 150 steps, whichever comes first. Each hop is first relaxed halfway along, in up to 5 of the roomiest ways past the atoms in between. Only hops that may bear on a barrier, and a few more, get a band, by one of those ways. Another way gets one only if its middle lies below that band's top, so a lower way can be missed. A band starts with 5 to 9 images between its ends, and has springs of 1 eV/Å² and the improved tangent. FIRE moves it to 0.3 eV/Å or for 25 steps, and then, with its top image climbing and looser limits for the others, to 0.04 eV/Å or for 80 steps. A band that passes a resting place is split there. A top image that hasn't settled is then moved on its own, by BFGS. A hop is given up if its ends relax to other places, if over 0.12 eV/Å is left on its top image, or if an atom jumps over 2.2 Å between images. In a larger cell BFGS relaxes each form and saddle to 0.01 eV/Å or for 110 steps, with a saddle kept from moving along its unstable mode, or along its band if none is found. It counts as lost there if its fastest atom's distance to one of its 4 nearest neighbours changes by over 0.3 Å. Any band still running 120 minutes into the search is stopped, and so is any relaxation at 180 minutes.", "Fixed settings of the denser bands in PET-MAD: up to 12 hops that still have no saddle, and may decide the easiest path or the barrier that was asked for, get such bands from two starts, and keep the lower. Those have 7 to 35 images between their ends, whatever number the run has set, and springs of 5 eV/Å². FIRE moves them whole for up to 250 steps, and only then do their top images climb, by BFGS. They are given up 220 minutes into the search, and in this potential the search's other two limits on time are 180 minutes longer than usual.", "Fixed settings of DFT's correction of a hop: it takes up to 10 quasi-Newton steps, which start from the potential's force constants and move no atom over 0.2 Å. They end once the next is predicted to change the energy by under 0.02 eV, or 0.06 after the last that is allowed, and that change is added. A saddle whose first forces reach 0.15 eV/Å (rms) is also tested by a step off it, if any step is left.", "The remaining notes are on the crystal's structure and ground state.", "The gap of an oxide of Zn, Cd, In or tetravalent Sn in r²SCAN is often half the real one."], "values": {"barrier_in_all_three_directions_eV": 1.79, "hops_calculated_in_DFT": [{"between": "form A and form A", "length_Å": 3.33, "direction": "along ⟨111⟩", "saddle_above_the_lowest_form_eV": 1.79}, {"between": "form A and form A", "length_Å": 3.36, "saddle_above_the_lowest_form_eV": 1.79}, {"between": "form A and form A", "length_Å": 3.35, "direction": "in the bc plane", "saddle_above_the_lowest_form_eV": 1.79}], "neighbours_of_the_moving_atom": {"at_the_limiting_saddle": "2 S at 2.14 Å and 2 Cd at 2.17 to 2.46 Å", "nearest_other_atom_there": "Cd at 3.02 Å", "nearest_S_there_had_they_not_moved": "1.89 to 2.14 Å"}, "size_correction_in_the_barrier_eV": 0.01, "by_the_learned_potential_alone": {"barrier_in_all_three_directions_eV": 1.63, "energies_along_the_limiting_hop_without_size_correction_eV": [0.0, 0.11, 0.21, 0.48, 0.24, 0.42, 1.63, 0.33, 0.0], "limiting_hop_bows_by_Å": 1.2}}, "structure": {"cell": {"a": 5.477, "c": 10.806}, "sites": [["Cd", "8d", 0.1973, 0.25, 0.125], ["O", "4a", 0, 0, 0], ["S", "4b", 0, 0, 0.5]], "relaxed_in": "r²SCAN", "starting_structure": "a calculated one from the Alexandria database"}, "ground_state": {"method": "r²SCAN", "program": "dft", "energy_above_hull_meV_per_atom": 72, "magnetic_order": "none"}, "notes_on_the_results": {"notes": ["As the potential relaxes it, without DFT, the interstitial can rest in several forms. Form A is at (0.28, 0.54, 0.03), with 1 S at 1.64 Å and 2 Cd at 2.19 to 2.44 Å. Form B, which is 1.18 eV higher, is at (0.53, 0.02, 0.68), with 2 Cd at 2.18 Å and 1 O at 1.46 Å. Form C, which is 1.25 eV higher, is a pair of O atoms 1.48 Å apart, in place of one on a site of O.", "The path passes a resting place that DFT didn't calculate, and that the potential, on a structure that it alone relaxed, puts within 0.24 eV of the lowest form. If DFT had it lower than that form, the barrier would be higher by the difference. The path also needs 1 other kind of hop, with a lower saddle, which this calculation left to the potential. As the potential relaxes it, form B has equivalent places 0.4 Å apart, which the search counts as one. No saddle was sought for the step between them, so if the path needs that step, the barrier may be higher.", "In the potential, and before any correction for the cell's size, the limiting hop has a resting place on the way, 1.40 eV below the saddle.", "The interstitial and the saddle were both started with a spin, and ended with none.", "On the potential's interstitial and saddle, r²SCAN found forces of 0.08 eV/Å (rms). Relaxing them in r²SCAN moved atoms by up to 0.19 Å. That took 1 step for the interstitial and 2 steps for the saddle.", "Of 26 candidate hops, the potential has a finished band for 21. The search dropped 3 of the 26 beforehand, for lying over about 5 eV halfway or for sliding to another resting place. With no correction for the cell's size, it has the limiting hop's top at 1.63 eV. The lowest hops that this calculation left to the potential are one from form A to form A, of 1.87 Å, with its top at 0.29 eV; one from form A to form A, of 2.48 Å in the ab plane, at 0.38 eV; one from form B to form B, of 0.74 Å, at 1.22 eV. Those with no finished band include one from form A to form B, of 3.33 Å, whose roughly relaxed middle lies at 1.81 eV.", "The easiest path, which crosses the crystal in the ab plane, takes 1.36 eV, by a calculation that rests partly on structures which only the potential relaxed.", "In the supercell the potential has 1.39 eV for the saddle that limits its own easiest path, and on the same structures, with no atom moved, a second potential, PET-OMat, has 1.42 eV."]}, "run_times": {"this_property": ["The learned potential PET-MAD, relaxations and nudged elastic bands for an interstitial's hops, then single points of the smaller cell in PET-OMat (65 atoms, at least 21 paths, minima and saddles relaxed again with 321 atoms): 2.6 h on 16 vCPUs (Intel Xeon).", "The learned potential PET-MAD, finite-difference Hessian to precondition DFT's steps, 4 runs (65 atoms): 44 to 57 s each on 4 vCPUs (AMD EPYC), summing to 3.4 min.", "r²SCAN single point, 11 runs (65 atoms, 9 k-points, spin-polarised): 50 s to 1.9 min each on 16 vCPUs, summing to 14 min.", "Together these used 45 vCPU-hours."]}}